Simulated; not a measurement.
{"material": "amorphous SiO₂/largely crystalline HfO₂ with an oxide layer of 75% Zr and 25% Dy", "family": "dipole layers between amorphous silica and largely crystalline hafnia", "design": {"dopant": "Dy", "codopant": "Zr", "share": 75}, "added_cations_1e14_per_cm2": {"Dy": 1.81, "Zr": 5.44}, "method": "Learned potentials made this structure. NEP89 quenched the two films, and PET-MAD relaxed them, and then, with every mass set to 25 u, melted the middle of the stack at 5000 K, held it at 3200 K for 4.5 ps, cooled it to 1400 K in 9 ps and then to 100 K, and relaxed it. r²SCAN in our DFT code at 500 eV (PAW, Γ point, dipole correction) then relaxed it for up to 12 steps, towards 0.12 eV/Å. Atoms tagged 0 stayed where the potentials put them, and those tagged 2 moved as one body. The undoped stacks' and crystalline oxides' values were calculated beforehand in our DFT code, with the same PAW files. A threshold shift is the vacuum step of a blank, which is the same stack with a layer of HfO₂, less this stack's. The learned potential is poor for open 4f shells, so it melted Y in place of Dy, and only the DFT relaxation tells the two apart. There Dy is trivalent, with its 4f electrons held in the core, so their levels are left out of the gap.", "check_against_measurements": "This method missed its check: for six elements, differences between mean shifts were 0.32 V off, where 0.25 was allowed and predicting no change gives 0.44. That supports a large change's direction, and not its size. The other quantities are unchecked. Measured with Dy alone, in other stacks: about −0.25 V from a 1 nm cap, of which an unknown share reached the interface (Van Elshocht et al., Journal of Vacuum Science and Technology B 27, 209, 2009). No measured shift was compared for Zr.", "limits": "There is no silicon channel, gate metal or fixed charge, and the layer was put at the interface by hand. The potentials have no explicit long-range electrostatics. PET-MAD's energies favour large dipoles more than r²SCAN's do, so it probably exaggerates differences between layers. The slab's free faces can set its gap. The melt's height is fixed by an assumed volume for each oxide, which the added thickness mostly repeats.", "note": "This is one small glass. Its step scatters from glass to glass by 0.6 to 1.2 V, depending on the layer, so only the mean of many is a prediction. A state's shares are as our DFT code divides it among the atoms, and another division would give other shares.", "caution": "Some of these results are doubtful; see the notes after them.", "zero_of_the_shifts": "The blank only adds HfO₂ to HfO₂, which should shift nothing, yet its vacuum step lies 0.26 ± 0.05 V from that of the stack with no layer, for an unknown cause. So the zero of these shifts is unsure by about that much, and those from the blank were mostly more negative than the measured ones. This layer's mean shift is negative from the blank and positive from the stack with no layer, so the calculation doesn't show which way it moves a threshold.", "threshold_shift_of_all_cells_V": {"mean": -0.199, "standard_error": 0.063, "cells": 128, "mean_from_the_stack_with_no_layer": 0.065}, "r2SCAN": {"vacuum_step_hafnia_less_silica_eV": -1.221, "slab_gap_eV": 4.069, "highest_filled_state_shares": {"O": 0.95, "Si": 0.0, "Hf": 0.04, "Zr": 0.01, "Dy": 0.0}, "lowest_empty_state_shares": {"O": 0.38, "Si": 0.0, "Hf": 0.4, "Zr": 0.18, "Dy": 0.04}, "threshold_shift_V": -0.469, "largest_force_left_eV_per_angstrom": 0.089, "dopants": {"Dy": {"effective_coordination_number": 5.39, "oxygen_bond_angstrom": 2.297, "share_of_its_oxygens_on_Si": 0.17, "share_of_its_oxygens_on_Hf": 0.67}, "Zr": {"effective_coordination_number": 4.8, "oxygen_bond_angstrom": 2.061, "share_of_its_oxygens_on_Si": 0.46, "share_of_its_oxygens_on_Hf": 0.46}}, "Si_O_Si_bridges": 41, "oxygens_on_one_Si": 14, "O_O_bonds": 0}, "structure_from_the_learned_potentials": {"cell_angstrom": [10.5, 10.5, 29.0], "elements": "O O O O O O O O O Si O O Si Si O Si Si Si O O O O O O O Si O O O O O Si O O O O O O O O O O Si Si Si O Si O O O Si O O O Si Si O O Si Si Si O Si O Si Si O O Si O Si Si O Hf O O O O O O O Hf Hf O O O Hf Hf O Hf O O O Hf Hf O Hf O O O Hf O O O O O O Hf O O O O Hf O O Hf O Hf Hf O O O O Hf O Hf O O O O O Hf O Hf Hf O Hf Hf O Hf O Hf O O O O O Zr O O O Dy O O O Zr Zr Zr O O O Dy O O Zr O Zr", "tags": "10010001001010111010110111011000110111100011001000000010111011111011000022212112122111212112221111111212121121222111112212211211122222122122212211111111111111111111111", "positions_angstrom": [[1.919, 2.464, 10.281], [7.977, 2.748, 6.811], [0.426, 9.484, 7.393], [4.31, 8.582, 10.371], [2.584, 2.646, 5.683], [4.185, 0.449, 6.144], [9.515, 9.741, 5.206], [1.758, 5.51, 9.894], [2.039, 4.202, 7.709], [7.746, 1.691, 8.006], [1.391, 0.034, 10.124], [6.371, 1.012, 7.549], [2.363, 1.125, 9.463], [0.568, 9.525, 5.766], [1.806, 4.113, 12.467], [5.259, 5.045, 9.642], [1.574, 6.662, 10.995], [9.56, 9.828, 8.181], [6.24, 10.333, 10.414], [1.297, 8.131, 5.269], [8.655, 5.986, 10.106], [3.907, 0.625, 9.662], [8.597, 4.931, 5.569], [0.311, 9.048, 12.146], [7.567, 2.008, 9.596], [0.987, 3.055, 11.503], [0.085, 3.268, 6.181], [8.462, 4.874, 12.457], [5.467, 6.258, 10.731], [8.351, 9.051, 7.425], [9.152, 0.88, 8.011], [5.559, 10.349, 6.802], [8.94, 10.073, 18.219], [1.35, 7.968, 10.086], [2.138, 6.81, 7.445], [10.38, 9.147, 16.253], [9.638, 9.375, 9.728], [6.209, 2.239, 11.774], [0.194, 6.288, 11.806], [9.245, 4.48, 8.153], [2.243, 1.184, 7.835], [7.773, 6.522, 7.52], [9.5, 5.237, 11.286], [4.513, 7.382, 11.438], [9.147, 3.828, 6.645], [1.614, 5.299, 5.386], [4.833, 3.044, 11.916], [8.038, 7.598, 5.184], [1.598, 0.23, 5.433], [6.657, 4.666, 8.78], [1.607, 3.85, 6.191], [4.051, 5.562, 8.703], [10.165, 6.702, 6.549], [6.602, 9.758, 5.662], [7.048, 1.195, 10.904], [1.216, 6.734, 6.11], [0.298, 1.978, 12.526], [1.09, 7.574, 18.181], [4.905, 9.846, 9.577], [2.69, 1.112, 6.266], [4.977, 4.664, 14.633], [2.973, 6.858, 11.862], [0.531, 9.27, 10.58], [3.728, 1.966, 12.383], [1.235, 8.814, 17.128], [8.066, 5.465, 8.701], [4.662, 3.789, 10.484], [8.048, 0.602, 12.035], [8.619, 6.443, 6.147], [5.19, 9.317, 8.034], [2.451, 5.576, 8.457], [8.099, 9.102, 5.813], [5.63, 3.909, 21.999], [4.161, 7.41, 23.387], [2.865, 2.163, 23.762], [3.29, 4.014, 18.326], [5.307, 9.159, 23.812], [8.476, 4.401, 16.591], [9.211, 10.005, 13.969], [8.16, 3.911, 21.809], [4.959, 3.412, 15.771], [6.747, 5.659, 22.29], [1.496, 2.162, 22.287], [1.436, 2.235, 20.186], [6.766, 5.546, 20.156], [6.504, 9.146, 17.832], [1.498, 9.161, 22.284], [6.474, 7.493, 19.365], [0.058, 2.159, 23.813], [7.297, 0.452, 18.981], [4.505, 7.276, 19.09], [2.866, 9.164, 23.759], [2.864, 5.665, 23.76], [4.16, 0.409, 23.389], [9.715, 5.697, 17.311], [6.776, 9.28, 20.204], [1.301, 4.025, 18.956], [4.017, 1.494, 18.909], [8.14, 7.052, 18.176], [6.618, 1.194, 17.163], [3.561, 0.903, 14.038], [2.91, 7.411, 21.802], [2.078, 9.195, 20.194], [5.305, 5.659, 23.812], [6.45, 3.818, 18.247], [8.115, 5.662, 23.766], [6.708, 2.17, 20.176], [7.985, 3.81, 19.579], [0.38, 3.912, 22.0], [8.815, 2.088, 18.626], [0.381, 7.412, 21.999], [0.059, 9.161, 23.812], [9.411, 7.411, 23.392], [2.767, 9.688, 13.694], [9.763, 4.668, 19.146], [3.24, 2.555, 16.819], [8.485, 7.424, 13.401], [8.406, 8.599, 16.862], [4.159, 3.909, 23.39], [8.161, 0.411, 21.808], [7.301, 9.279, 15.398], [8.117, 2.163, 23.767], [8.162, 7.41, 21.808], [6.955, 3.078, 16.32], [1.419, 2.243, 17.718], [6.748, 2.161, 22.292], [10.222, 4.67, 14.567], [2.472, 8.566, 16.195], [1.786, 5.628, 20.126], [2.91, 0.411, 21.803], [5.632, 0.411, 22.0], [9.413, 0.41, 23.391], [0.382, 0.411, 21.996], [1.496, 5.663, 22.286], [2.617, 7.369, 19.627], [5.307, 2.16, 23.817], [6.748, 9.161, 22.289], [2.407, 0.624, 19.576], [5.634, 7.41, 21.999], [9.41, 3.91, 23.393], [8.116, 9.163, 23.765], [5.525, 9.966, 16.145], [2.908, 3.911, 21.805], [0.058, 5.661, 23.814], [4.864, 8.237, 15.61], [5.433, 0.191, 14.162], [7.776, 2.648, 14.55], [8.387, 5.466, 14.333], [0.992, 4.875, 17.155], [2.466, 2.858, 15.019], [6.449, 5.229, 15.008], [4.819, 3.486, 19.733], [9.209, 6.963, 15.771], [10.246, 3.88, 10.822], [1.37, 10.251, 17.973], [3.321, 7.867, 14.447], [1.638, 4.75, 14.322], [9.23, 1.479, 13.683], [5.126, 7.904, 12.838], [3.67, 5.614, 14.787], [3.836, 0.762, 16.151], [7.064, 9.273, 13.216], [4.985, 4.128, 13.115], [1.393, 6.931, 14.28], [10.242, 8.268, 13.886], [9.963, 1.499, 15.623], [10.227, 1.071, 17.415]]}, "structure_after_r2SCAN": {"cell_angstrom": [10.5, 10.5, 29.0], "elements": "O O O O O O O O O Si O O Si Si O Si Si Si O O O O O O O Si O O O O O Si O O O O O O O O O O Si Si Si O Si O O O Si O O O Si Si O O Si Si Si O Si O Si Si O O Si O Si Si O Hf O O O O O O O Hf Hf O O O Hf Hf O Hf O O O Hf Hf O Hf O O O Hf O O O O O O Hf O O O O Hf O O Hf O Hf Hf O O O O Hf O Hf O O O O O Hf O Hf Hf O Hf Hf O Hf O Hf O O O O O Zr O O O Dy O O O Zr Zr Zr O O O Dy O O Zr O Zr", "tags": "10010001001010111010110111011000110111100011001000000010111011111011000022212112122111212112221111111212121121222111112212211211122222122122212211111111111111111111111", "positions_angstrom": [[1.998, 2.524, 10.218], [7.977, 2.748, 6.811], [0.426, 9.484, 7.393], [4.348, 8.589, 10.376], [2.584, 2.646, 5.683], [4.185, 0.449, 6.144], [9.515, 9.741, 5.206], [1.765, 5.515, 9.891], [2.039, 4.202, 7.709], [7.746, 1.691, 8.006], [1.426, 0.076, 10.092], [6.371, 1.012, 7.549], [2.411, 1.157, 9.448], [0.568, 9.525, 5.766], [1.87, 4.144, 12.449], [5.262, 5.033, 9.626], [1.616, 6.694, 10.966], [9.56, 9.828, 8.181], [6.284, 10.32, 10.387], [1.297, 8.131, 5.269], [8.687, 6.017, 10.08], [3.948, 0.636, 9.649], [8.597, 4.931, 5.569], [0.462, 9.058, 12.086], [7.575, 2.035, 9.583], [1.079, 3.11, 11.449], [0.085, 3.268, 6.181], [8.512, 4.877, 12.399], [5.489, 6.238, 10.718], [8.351, 9.051, 7.425], [9.152, 0.88, 8.011], [5.559, 10.349, 6.802], [9.137, 10.116, 17.978], [1.418, 7.98, 10.018], [2.138, 6.81, 7.445], [10.6, 9.181, 16.049], [9.68, 9.368, 9.721], [6.243, 2.201, 11.767], [0.231, 6.338, 11.778], [9.245, 4.48, 8.153], [2.243, 1.184, 7.835], [7.773, 6.522, 7.52], [9.556, 5.267, 11.245], [4.552, 7.373, 11.422], [9.147, 3.828, 6.645], [1.614, 5.299, 5.386], [4.862, 3.005, 11.856], [8.038, 7.598, 5.184], [1.598, 0.23, 5.433], [6.657, 4.666, 8.78], [1.607, 3.85, 6.191], [4.051, 5.562, 8.703], [10.165, 6.702, 6.549], [6.602, 9.758, 5.662], [7.085, 1.187, 10.875], [1.216, 6.734, 6.11], [0.415, 1.962, 12.391], [1.0, 7.515, 18.054], [4.93, 9.85, 9.572], [2.69, 1.112, 6.266], [5.097, 4.633, 14.532], [3.015, 6.861, 11.821], [0.606, 9.284, 10.518], [3.75, 1.929, 12.298], [1.341, 8.765, 17.043], [8.066, 5.465, 8.701], [4.694, 3.744, 10.425], [8.132, 0.586, 11.948], [8.619, 6.443, 6.147], [5.19, 9.317, 8.034], [2.451, 5.576, 8.457], [8.099, 9.102, 5.813], [5.968, 3.911, 21.757], [4.499, 7.412, 23.144], [3.203, 2.165, 23.519], [3.508, 3.996, 18.146], [5.645, 9.161, 23.57], [8.631, 4.518, 16.482], [9.348, 9.992, 13.869], [8.498, 3.913, 21.567], [5.128, 3.368, 15.632], [7.085, 5.661, 22.048], [1.834, 2.164, 22.044], [1.734, 2.254, 19.973], [7.083, 5.566, 19.933], [6.698, 9.172, 17.656], [1.836, 9.163, 22.042], [6.716, 7.505, 19.166], [0.396, 2.161, 23.571], [7.502, 0.476, 18.758], [4.749, 7.237, 18.915], [3.204, 9.166, 23.517], [3.202, 5.667, 23.518], [4.498, 0.411, 23.147], [10.006, 5.766, 17.121], [7.072, 9.29, 19.985], [1.537, 4.005, 18.749], [4.268, 1.471, 18.725], [8.352, 7.098, 17.976], [6.756, 1.215, 16.988], [3.61, 0.836, 13.942], [3.248, 7.413, 21.56], [2.38, 9.168, 19.943], [5.643, 5.661, 23.569], [6.606, 3.84, 18.086], [8.453, 5.664, 23.523], [6.993, 2.186, 19.95], [8.225, 3.853, 19.327], [0.718, 3.914, 21.758], [9.01, 2.148, 18.301], [0.719, 7.414, 21.756], [0.397, 9.163, 23.57], [9.749, 7.413, 23.15], [2.777, 9.604, 13.761], [10.037, 4.699, 18.917], [3.451, 2.54, 16.652], [8.587, 7.456, 13.282], [8.574, 8.638, 16.675], [4.497, 3.91, 23.148], [8.499, 0.413, 21.565], [7.429, 9.299, 15.224], [8.455, 2.165, 23.524], [8.5, 7.412, 21.565], [7.142, 3.134, 16.185], [1.635, 2.212, 17.552], [7.086, 2.163, 22.049], [10.311, 4.726, 14.479], [2.7, 8.362, 16.35], [2.07, 5.617, 19.891], [3.248, 0.413, 21.561], [5.97, 0.413, 21.757], [9.751, 0.412, 23.148], [0.72, 0.413, 21.753], [1.834, 5.664, 22.044], [2.851, 7.352, 19.347], [5.645, 2.162, 23.574], [7.086, 9.162, 22.047], [2.648, 0.611, 19.354], [5.972, 7.412, 21.756], [9.748, 3.912, 23.151], [8.454, 9.165, 23.522], [5.682, 9.995, 15.995], [3.246, 3.913, 21.563], [0.396, 5.663, 23.572], [5.034, 8.233, 15.57], [5.489, 0.142, 13.998], [7.944, 2.574, 14.472], [8.494, 5.553, 14.238], [1.255, 4.839, 16.882], [2.63, 2.826, 14.89], [6.581, 5.178, 14.894], [5.032, 3.457, 19.566], [9.4, 7.035, 15.596], [10.316, 3.922, 10.783], [1.514, 10.224, 17.833], [3.473, 7.818, 14.471], [1.735, 4.757, 14.342], [9.376, 1.454, 13.556], [5.182, 7.877, 12.816], [3.812, 5.594, 14.749], [3.952, 0.715, 16.021], [7.182, 9.256, 13.072], [5.035, 4.12, 13.017], [1.527, 6.925, 14.284], [10.39, 8.271, 13.805], [10.312, 1.543, 15.376], [10.446, 1.076, 17.175]]}, "notes_on_the_results": {"known_limit": "Where our DFT code holds a lanthanide's 4f shell in the core, it uses pslibrary's PAW files with an added f projector. That projector was set by agreement with VASP, so a repeat in VASP isn't wholly independent. "}, "run_times": ["melt and quench of 2 cells with the learned potential PET-MAD, 64 runs (167 atoms): 2,020 to 5,222 s each on 4 vCPUs (AMD EPYC, Intel Xeon).", "r²SCAN relaxation in our DFT code, 128 runs (167 atoms): 122 to 805 s each on 16 vCPUs (AMD EPYC, Intel Xeon).", "HSE06 single point in our DFT code, 4 runs (167 atoms): 458 to 646 s each on 16 vCPUs (AMD EPYC)."]}